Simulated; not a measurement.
{"formula": "RbTl(CO3)2", "space_group": "C2/c", "property": "effective masses", "method": {"name": "r²SCAN without spin–orbit coupling or phonons, as the bare bands' conductivity masses, averaged over each edge's carriers at 300 K", "program": "The DFT code and BoltzTraP2 26.3.1", "known_error": "In our tests against HSE06 with spin–orbit coupling, r²SCAN's mean masses were 8% off for the electrons of 12 semiconductors and 13% off for the holes of nine, which were mostly too light."}, "notes": ["A carrier's mass is the harmonic mean over directions.", "The distance to the next band is the least at one k-point, among the states within 0.1 eV of the edge.", "Coordinates of k are in the reciprocal axes of the conventional cell.", "The remaining notes are on the crystal's structure and ground state.", "The gap in r²SCAN is typically 20 to 30% too narrow, by our tests."], "structure": {"cell": {"a": 9.04, "b": 9.518, "c": 7.201, "beta": 115.82}, "sites": [["Rb", "4e", 0, 0.1018, 0.25], ["Tl", "4e", 0, 0.6428, 0.25], ["C", "8f", 0.2196, 0.3954, 0.2336], ["O", "8f", 0.084, 0.3492, 0.0936], ["O", "8f", 0.1425, 0.1676, 0.7053], ["O", "8f", 0.2232, 0.4882, 0.8307]], "relaxed_in": "r²SCAN", "starting_structure": "a calculated one from the Alexandria database"}, "values": {"electron_mass_mₑ": 0.68, "electron_masses_by_direction_mₑ": {"along b": 0.46, "at 4° from a": 0.51, "at 4° from the normal to the ab plane": 3.2}, "electron_density_of_states_mass_mₑ": 0.87, "effective_density_of_conduction_states_at_300_K_per_cm3": 2e+19, "conduction_bottom_at": "Γ", "distance_to_the_next_conduction_band_eV": 0.13, "hole_mass_mₑ": 2.7, "hole_masses_by_direction_mₑ": {"along b": 1.6, "at 2° from a": 2.1, "at 2° from the normal to the ab plane": 46}, "hole_density_of_states_mass_mₑ": 5.9, "effective_density_of_valence_states_at_300_K_per_cm3": 3.6e+20, "valence_top_at": "zone-boundary point k = (0, 1, 0)", "distance_to_the_next_valence_band_eV": 0.0}, "ground_state": {"method": "r²SCAN", "program": "dft", "energy_above_hull_meV_per_atom": 0, "magnetic_order": "none"}, "run_times": {"this_property": ["r²SCAN single point with band energies, 5 runs (20 atoms, 36 k-points): from 9 s (bands at 63 k-points) to 34 s (bands at 320 k-points) on 16 vCPUs (Intel Xeon), summing to 1.8 min.", "r²SCAN single point with band energies (20 atoms, 36 k-points, bands at 1 k-point): 13 s on 4 vCPUs (Intel Xeon).", "BoltzTraP2, band interpolation and Boltzmann transport (20 atoms, 5 bands, 575 irreducible k-points): 6 s on 4 vCPUs (AMD EPYC).", "Together these used 30 vCPU-minutes."]}}